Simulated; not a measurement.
{"formula": "W2MoSe2S4", "space_group": "P-6m2", "property": "point defect", "of": {"defect": "interstitial H"}, "method": {"name": "HSE06 supercell at one k-point, with the atoms held where r²SCAN+rVV10 left them after a search in PBEsol, and corrected for its size", "program": "VASP 6.6.1, with our DFT code for the band gap and the permittivities, and pydefect 0.10.1 for the correction", "known_error": "Hydrogen's levels were 0.09 eV from measured ones on average in eight semiconductors."}, "notes": ["Charges from +1 to −1 were calculated, in a supercell of 81 atoms whose images lie 9.6 Å apart. There, at one mean-value k-point, away from Γ, VASP relaxed 15 defect structures with PBEsol, and then, with r²SCAN+rVV10, the best at each charge that the defect held. A relaxation stops, often at its first step in the second functional, once it is predicted to gain under 4 meV more in the first or 8 meV in the second, and that gain is counted. One that runs out of steps may have up to 50 meV left. The size correction (after Kumagai and Oba) uses a static permittivity of 5.1 to 14.0 by axis.", "Only its likeliest places were calculated, so a lower one may have been missed. Only the nearest neighbours are listed, so longer bonds may be left out.", "The remaining notes are on the crystal's structure and ground state.", "The gap in r²SCAN+rVV10 is typically 20 to 30% too narrow, by our tests."], "structure": {"cell": {"a": 3.21, "c": 19.655}, "sites": [["W", "2g", 0, 0, 0.327], ["Mo", "1c", "1/3", "2/3", 0], ["Se", "2g", 0, 0, 0.086], ["S", "2h", "1/3", "2/3", 0.2481], ["S", "2h", "1/3", "2/3", 0.4058]], "relaxed_in": "r²SCAN+rVV10", "starting_structure": "a calculated one from the Alexandria database"}, "values": {"host_band_gap_eV": 1.48, "stable_charges": [1, 0], "transition_levels": [{"charges": "+1/0", "above_valence_band_eV": 1.41, "below_conduction_band_eV": 0.07}]}, "ground_state": {"method": "r²SCAN+rVV10", "program": "our DFT code", "energy_above_hull_meV_per_atom": 20, "magnetic_order": "none"}, "notes_on_the_results": {"notes": ["VASP then ran HSE06 on four of the defect's structures and on the perfect cell, with the atoms held. Those are the states that were stable in r²SCAN or might become so, and the hybrid hasn't tested any other charge. The valence-band top is the perfect cell's highest level, moved by r²SCAN's step from its k-point to the true top, and the gap of 1.5 eV is HSE06's by our DFT code. These values leave out spin–orbit coupling, which narrows the ground state's gap by 0.05 eV.", "As the Fermi level rises through the gap, the defect's charge goes from +1 to 0. (+1/0) lies 1.41 eV above the valence-band top and 0.07 eV below the conduction-band bottom. No negative state was found to be stable in the gap (though the crossing (0/−1) lies only 0.21 eV inside the conduction band).", "Counting from the valence-band top, the study from r²SCAN+rVV10's energies, in the same gap, has (+1/0) shallow, about 0.062 eV from the conduction-band bottom by a hydrogen-like model.", "At a charge of +1, it has 3 Mo at 1.87 Å. At a charge of 0, with one unpaired electron and 50% of the atoms' spin on one Mo, it has 3 Mo at 1.87 to 1.94 Å."]}, "run_times": {"this_property": ["Our DFT code, r²SCAN single point, 2 runs (9 atoms): 16 s (98 k-points) and 18 s (288 k-points) on 4 vCPUs (AMD EPYC).", "Our DFT code, r²SCAN single point with band energies, 3 runs (9 atoms, 98 k-points): from 13 s (bands at 28 k-points) to 22 s (bands at 67 k-points) on 4 vCPUs (AMD EPYC), summing to 48 s.", "Our DFT code, HSE06 single point with band energies (9 atoms, 162 k-points, bands at 1 k-point): 62 s on 16 vCPUs (Intel Xeon).", "Our DFT code, r²SCAN single point with band energies (9 atoms, 162 k-points, bands at 4 k-points): 8 s on 4 vCPUs (Intel Xeon).", "Our DFT code, r²SCAN DFPT Γ-point phonons, permittivity and Born charges with their ground state (9 atoms, 200 k-points, further k-points of its own for the field's response): 52 s on 16 vCPUs (Intel Xeon).", "pydefect, finite-size charge corrections, 17 runs: 2 to 4 s each on 4 vCPUs, summing to 53 s.", "Its runs, timed or not, include those on the perfect crystal, and the semilocal search for the defect's structures."]}}